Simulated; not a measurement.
{"formula": "WIrZn", "space_group": "P4/nmm", "property": "relaxed structure and formation energy", "method": {"name": "r²SCAN", "program": "our DFT code", "known_error": "On alloys and other crystals with few anions or none in our tests, it missed measured formation enthalpies by 0.05 eV per atom and volumes by 1.5% on average. Its competing phases and elements may have used any of our builds. Put on one zero, their energies agreed within 0.13 meV per atom in nine of ten, but about one magnetic run in fifty ended in another state."}, "notes": ["A learned potential took the relaxation's first steps, and DFT finished it. No distortion of lower symmetry was looked for, except any that an order of spins or orbitals brings, so the crystal may be unstable against one.", "The values with spin–orbit coupling rest on a further run, with no atom moved. All the others leave it out. In our tests on six compounds, our DFT code and VASP differed by 0.01 eV per atom on average in the coupling's effect on the formation energy.", "The hull is built from a list of measured and predicted phases of these elements, in the same method. Most of those were relaxed by a learned potential and then loosely by DFT, which in a few left the potential's cell as it was.", "In our tests the cohesive energies of 22 transition metals missed by 0.4 eV per atom on average, and a compound carries its elements' errors in proportion.", "The states at the Fermi level are averaged over about 0.1 eV.", "The formation energy is relative to bcc W, fcc Ir and hcp Zn.", "Our list of phases has no other structure of this formula, so none was compared."], "structure": {"origin_choice": 2, "cell": {"a": 2.814, "c": 11.009}, "sites": [["W", "2c", 0.25, 0.25, 0.0978], ["Ir", "2c", 0.25, 0.25, 0.7385], ["Zn", "2c", 0.25, 0.25, 0.419]], "relaxed_in": "r²SCAN", "before_relaxation": {"source": "a calculated one from the Alexandria database", "space_group": "P4/nmm", "origin_choice": 2, "cell": {"a": 2.829, "c": 11.248}, "sites": [["W", "2c", 0.25, 0.25, 0.0962], ["Ir", "2c", 0.25, 0.25, 0.7419], ["Zn", "2c", 0.25, 0.25, 0.4162]]}}, "values": {"formation_energy_eV_per_atom": -0.212, "energy_above_hull_meV_per_atom": 47, "cohesive_energy_eV_per_atom": 5.73, "band_gap_eV": 0.0, "states_at_fermi_level_per_eV_per_atom": 0.31, "unenhanced_sommerfeld_coefficient_mJ_per_K2_per_mol_of_atoms": 0.72, "density_g_per_cm3": 16.81, "volume_Å3_per_atom": 14.53, "magnetic_order": "none", "formation_energy_with_spin_orbit_eV_per_atom": -0.197, "band_gap_with_spin_orbit_eV": 0.0, "states_at_fermi_level_with_spin_orbit_per_eV_per_atom": 0.33, "dimensions_of_bonding": 3, "is_polar": false, "nearest_neighbours_Å": {"Ir–Zn": 2.64, "W–Ir": 2.68}, "neighbours": {"W": "4 Ir at 2.68 Å and 8 W (4 at 2.81 and 4 at 2.93 Å) [cuboctahedron]", "Ir": "4 Zn at 2.64 Å, 4 W at 2.68 Å and 4 Ir at 2.81 Å [cuboctahedron]", "Zn": "4 Ir at 2.64 Å and 8 Zn (4 at 2.67 and 4 at 2.81 Å) [cuboctahedron]"}, "shortest_distances_of_other_pairs_Å": {"W–Zn": 3.54}, "lowest_mixture_of_other_formulas": [{"formula": "Ir4Zn9", "space_group": "I4/mmm", "share_of_atoms": 0.481, "formation_energy_eV_per_atom": -0.305, "structure_is_from": "our own calculations"}, {"formula": "WIr", "space_group": "Pmma", "share_of_atoms": 0.37, "formation_energy_eV_per_atom": -0.301, "structure_is_from": "the Materials Project"}, {"formula": "W", "share_of_atoms": 0.148}], "energy_above_that_mixture_meV_per_atom": 47}, "notes_on_the_results": {"notes": ["No lower state came from starting with parallel spins."]}, "run_times": {"relaxation_and_ground_state": ["The learned potential PET-MAD, first guess at the structure, which DFT may not use (6 atoms): 13 s on 4 vCPUs (AMD EPYC).", "Our DFT code, r²SCAN single point, 5 runs (6 atoms): from 7 s (392 k-points, light settings) to 13 s (972 k-points) on 4 vCPUs (AMD EPYC), summing to 46 s.", "Our DFT code, r²SCAN relaxation (6 atoms, 484 k-points, 6 steps): 14 s on 4 vCPUs (AMD EPYC).", "Our DFT code, r²SCAN relaxation (6 atoms, 972 k-points, 5 steps): 9 s on 16 vCPUs (AMD EPYC).", "Our DFT code, r²SCAN single point with band energies (6 atoms, 512 k-points, bands at 241 k-points): 15 s on 4 vCPUs (AMD EPYC).", "Our DFT code, r²SCAN single point with density of states (6 atoms, 200 k-points, 1,600-point k-mesh for the density of states): 12 s on 4 vCPUs (AMD EPYC).", "Our DFT code, r²SCAN+SOC single point with density of states (6 atoms, 200 k-points, 1,600-point k-mesh for the density of states): 14 s on 16 vCPUs (AMD EPYC).", "Together these used 13 vCPU-minutes."]}}